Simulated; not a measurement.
{"formula": "Sc3Mg2In", "space_group": "P-3m1", "property": "dilute substitutional solute", "of": {"solute": "Al"}, "method": {"name": "r²SCAN supercell, relaxed in a fixed cell and corrected for its strain", "program": "dft", "known_error": "In pure non-magnetic metals, plain r²SCAN missed 22 measured heats of solution by 0.13 eV on average and up to 0.5, 32 changes of volume by 0.6 Å³ and up to 3.8, with transition metals' the worst, and 18 bindings with a vacancy by 0.07 eV and up to 0.2, and all three heats at saturation were 0.3 to 0.7 eV too high; no compound was checked; no magnet was checked in this functional."}, "notes": ["One atom of Al took the place of one of In or Mg or Sc in an antiferromagnetic supercell of 48 atoms that repeats every 10.0 Å, and the atoms were relaxed in the fixed cell. Each of four unlike sites was calculated.", "An element's sites are numbered in the order in which the structure lists them."], "caution": "The crystal's structure or ground state is in some doubt; see the notes after the results.", "structure": {"cell": {"a": 5.041, "c": 6.185}, "sites": [["Sc", "1a", 0, 0, 0], ["Sc", "2d", "1/3", "2/3", 0.3343], ["Mg", "2d", "1/3", "2/3", 0.8443], ["In", "1b", 0, 0, 0.5]], "relaxed_in": "r²SCAN", "starting_structure": "a guess, made by putting other elements into another crystal's structure, and relaxing or resizing it with learned potentials"}, "values": {"replaces": "In", "heat_of_solution_from_its_element_eV": -0.95, "chemical_potential_of_the_replaced_atom_for_that_heat_from_its_element_eV": -1.24, "heat_of_solution_at_saturation_eV": 0.05, "change_of_volume_Å3_per_solute_atom": -6.4}, "ground_state": {"method": "r²SCAN", "program": "dft", "energy_above_hull_meV_per_atom": 6, "magnetic_order": "antiferromagnetic", "kind_of_order_is_decided_in_this_method": false}, "notes_on_the_results": {"notes": ["Its heat of solution on In is −0.95 eV, counted from fcc Al (space group Fm-3m), so dissolving it gives off heat. That is for the growth of the host that favours the solute most, with a chemical potential, counted from the element at 0 K, of −1.24 eV for In, in equilibrium with solid Sc₃In from the Materials Project and solid Sc₂In from the Materials Project. The heat would be −0.87 eV on Mg, 0.41 eV on Sc1 and 0.62 eV on Sc2, in the growth that favours each. At saturation the heat on In is 0.05 eV, with chemical potentials, counted from the elements at 0 K, of −1.00 eV for Al and −1.24 eV for In, in equilibrium with solid Sc₃In from the Materials Project, solid Sc₂In from the Materials Project, solid ScMg₃ from the Materials Project and solid Sc₂MgAl from the Materials Project. The higher the heat at saturation, the less dissolves.", "With the Al on In, relaxing moves the nearest atoms: 8 Sc by 0.08 Å inwards; 6 Mg by 0.01 Å outwards. The Al stays on the site, and as nearest neighbours has 8 Sc at 3.01 Å and 6 Mg at 3.59 to 3.66 Å. By the cell's stress and the host's bulk modulus, each atom of Al would shrink the crystal by 6.4 Å³, or 28% of a mean atom's volume. The Al has next to no moment.", "On Mg the Al would change the volume by −8.0 Å³, and has 8 Sc at 2.94 to 3.11 Å, 3 Mg at 3.41 to 3.48 Å and 2 In at 3.76 Å. On Sc1 it would change the volume by −8.3 Å³, and has 6 Mg at 3.00 Å, 2 In at 3.11 Å and 6 Sc at 3.49 to 3.57 Å. On Sc2 it would change the volume by −7.1 Å³, and has 5 Mg at 2.96 to 3.14 Å, 3 In at 3.07 Å and 6 Sc at 3.47 to 3.57 Å.", "No site between the atoms was calculated. Each cell was relaxed again after the Al had been pushed 0.3 Å off its place, so that no symmetry could hold it. That gained no more than 0.02 eV. A lower form may still have been missed. Zero-point motion and the entropy of vibrations are left out.", "The remaining notes are on the crystal's structure and ground state.", "Learned potentials relaxed some other structures of this formula and put them higher, and DFT didn't calculate them, so one may still be lower.", "The magnetic order is undecided, since the lowest states are too close to rank with confidence. DFT often gives a metal weak moments that the real one lacks, so this one's may not be real.", "In its magnetic order, a distortion strains the crystal by up to 1.1%, which is averaged out in the structure that is given."]}, "run_times": {"this_property": ["Choice of a supercell: 2 s on 16 vCPUs (AMD EPYC).", "r²SCAN single point, 7 runs (spin-polarised): from 29 s (12 atoms, 576 k-points) to 18 min (48 atoms, 144 k-points) on 16 vCPUs (Intel Xeon), summing to 53 min.", "r²SCAN relaxation in a fixed cell, 12 runs (48 atoms, 18 k-points, spin-polarised): from 82 s (4 steps) to 10 min (5 steps) on 16 vCPUs (Intel Xeon), summing to 61 min.", "Together these used 30 vCPU-hours.", "Its runs, timed or not, include those on the perfect crystal, but not any shared ones behind its elements' energies and its competing phases."]}}